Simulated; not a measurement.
{"formula": "Rb2TeSe2", "space_group": "Cmc2_1", "property": "dielectric response", "method": {"name": "r²SCAN perturbation theory for the field, and r²SCAN+rVV10 finite displacements for the vibrations, at 0 K", "program": "dft", "known_error": "In our tests against measurements, in r²SCAN, electronic permittivities of main-group and closed-shell compounds were typically 4% too high (65 crystals), and static ones under 20 were 4% off (85, mostly measured at room temperature)."}, "notes": ["In our tests on crystals that have gaps under 1.5 eV and no Pb or Bi, the electronic permittivity was up to 40% off.", "The indices and the reflectance, at normal incidence, hold well below the gap and above the vibrations, and the polarisability is by Clausius and Mossotti's relation. A single permittivity is a mean over directions, and the single index and the reflectance follow from the mean electronic permittivity. The principal indices are listed lowest first, and the birefringence is their spread.", "Tensors have x along a and y in the plane of a and b, and a Born tensor is that of the atom at its site's listed position, with a row for each direction of the field. An element's sites are numbered in the structure's order.", "The listed frequencies are harmonic, at Γ and transverse, with each degenerate set given once. Stability away from Γ wasn't calculated.", "The static permittivity is for a cell that keeps its shape, so it leaves out any part from a piezoelectric strain.", "The values leave out spin–orbit coupling.", "The remaining notes are on the crystal's structure and ground state.", "Without spin–orbit coupling, a narrow gap in r²SCAN+rVV10 of a compound of Sb, Te, Hg or Tl can be too wide as well as too narrow."], "caution": "Some of these results are doubtful; see the notes after them.", "values": {"static_permittivity": 10.0, "electronic_permittivity": 6.4, "ionic_permittivity": 3.61, "refractive_index": 2.53, "principal_refractive_indices": [1.908, 2.679, 2.894], "birefringence": 0.985, "reflectance_below_the_gap": 0.188, "electronic_polarisability_Å3_per_formula_unit": 26.5, "static_permittivity_tensor": [[13.7, 0, 0], [0, 5.86, 0], [0, 0, 10.5]], "electronic_permittivity_tensor": [[8.37, 0, 0], [0, 3.64, 0], [0, 0, 7.18]], "born_charges_e": [{"site": "Rb1", "mean": 1.21, "tensor": [[1.28, 0, 0], [0, 1.29, 0.15], [0, 0.11, 1.07]]}, {"site": "Rb2", "mean": 1.13, "tensor": [[0.92, 0, 0], [0, 1.26, 0.09], [0, 0.08, 1.21]]}, {"site": "Te", "mean": 1.53, "tensor": [[3.26, 0, 0], [0, -0.39, 0.92], [0, 2.04, 1.72]]}, {"site": "Se", "mean": -1.94, "tensor": [[-2.73, -0.58, 1.37], [-0.17, -1.08, 0.17], [1.02, 0.46, -2.0]]}], "infrared_active_frequencies_cm-1": [44, 50, 53, 55, 67, 75, 76, 78, 80, 84, 88, 91, 100, 104, 105, 116, 119, 127, 184, 195, 216], "permittivity_that_each_adds": [0.01, 0.06, 0.64, 0.03, 0.06, 0.05, 0.0, 0.3, 0.06, 0.06, 0.12, 0.01, 0.15, 0.33, 0.27, 0.01, 0.13, 0.03, 0.89, 0.37, 0.02], "other_optical_frequencies_cm-1": [49, 56, 60, 81, 91, 205], "highest_polar_longitudinal_frequency_cm-1": 218}, "structure": {"cell": {"a": 7.917, "b": 10.927, "c": 7.972}, "sites": [["Rb", "4a", 0, 0.0767, 0], ["Rb", "4a", 0, 0.3996, 0.2], ["Te", "4a", 0, 0.279, 0.6419], ["Se", "8b", 0.2544, 0.1609, 0.3386]], "relaxed_in": "r²SCAN+rVV10", "starting_structure": "a calculated one from the Materials Cloud three-dimensional crystals database, as copied in the data set Massive Atomic Diversity"}, "ground_state": {"method": "r²SCAN+rVV10", "program": "dft", "energy_above_hull_meV_per_atom": 0, "magnetic_order": "none"}, "notes_on_the_results": {"notes": ["The least direct gap is only 1.10 eV in r²SCAN+rVV10, whose gaps are usually too narrow, so the electronic permittivity and the figures that grow with it may be too large. In our tests r²SCAN's ε∞ was 7% above measurement in GaAs, but 29% in Cu₂O, whose band edge has d states.", "Of the 3.61 that the ions add to the mean permittivity, 0.89 comes from the vibration at 184 cm⁻¹ (kinetic energy 60% Se and 40% Te), 0.64 from that at 53 cm⁻¹ (42% Rb, 36% Se and 23% Te) and 0.37 from that at 195 cm⁻¹ (68% Se and 32% Te). The polar vibrations' mean frequency, weighted by what each adds and taken over inverse squares, is 87 cm⁻¹. That leaves out those under 53 cm⁻¹, which together add only 0.07.", "The lowest optical vibration's kinetic energy is 47% Se and 44% Rb, and the highest one's 68% Se and 32% Te."]}, "run_times": {"this_property": ["r²SCAN+rVV10 finite-difference Γ-point phonons with their ground state (10 atoms, 60 k-points): 72 s on 16 vCPUs (AMD EPYC).", "r²SCAN DFPT permittivity and Born charges with their ground state (10 atoms, 60 k-points, 240-point k-mesh for the density and further k-points of its own for the field's response): 60 s on 16 vCPUs (AMD EPYC).", "Together these used 35 vCPU-minutes."]}}